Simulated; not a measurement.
{"material": "amorphous Hf₀.₉Ti₀.₁O₂ on 4H-SiC", "family": "amorphous insulators on GaN and silicon carbide", "design": {"channel": "4H-SiC", "host": "Hf", "guest": "Ti", "share": 0.1, "nitrogen": 0}, "what": "one periodic stack of amorphous Hf₀.₉Ti₀.₁O₂ and 4H-SiC(0001), with two interfaces", "formula": "Hf28Ti3C120H24O74Si120", "method": "Quenched from the melt with the learned potential PET-MAD, and partly relaxed in r²SCAN with the channel's inner planes held. The barriers use this stack's line-up, HSE06 edges for the channel, and dielectric-dependent PBE0 edges for the vibrating glass. The channel is two mirrored halves, whose backs are capped with hydrogen and face each other across a gap.", "check_against_measurements": {"summary": "Barriers for holes were compared with 18 photoemission values from three groups, mostly of simple oxides on GaN. A change of insulator within one group's values was 0.63 eV off, against 1.03 eV for predicting no change, but among the metal oxides alone it was hardly better than predicting no change. Barriers for electrons failed the same check (1.6 eV off, no better than no change), and oxynitrides, the interface's own dipole and the other properties are unchecked.", "properties": {"barrier for holes": {"bar": "missed, with an error in a change of 0.63 eV, where 0.5 was allowed and predicting no change gives 1.03", "least_change_taken_as_resolved": "0.65 eV"}}, "failed": {"barrier for electrons": "an error in a change of 1.63 eV, against a bar of 0.50 and 1.60 for predicting no change"}}, "known_limit": "Against 12 measured cases on GaN and SiC, ten of this method's conduction edges were within about 0.8 eV, as often high as low. MgO's was about 3 eV too low, and that of an oxide of Al and Ti 1.5 eV too high. So a change in the barrier for electrons between insulators was no better than predicting none.", "caveats": ["By our own rule, a cell is partly crystallised if its cations' strongest Bragg peak is over half a perfect crystal's. Glassy ones have 0.15 to 0.4 of it, and some lie between.", "The hybrid's gaps of these glasses can miss those of real films by about 2 eV either way. Silica's is 9.9 eV against a measured 8.9 (Afanas'ev and Stesmans, 2000), and MgO's barriers on GaN are 2.3 eV for holes and 0.1 for electrons, against a measured 1.2 and 2.8 (Supardan and colleagues, 2019)."], "against_photoemission": "This very pair wasn't compared. In the check's HfO₂ on 4H-SiC, the insulator's conduction edge over the channel's valence edge is 0.23 eV above one group's measured value, and the barrier for holes is 0.57 eV above one group's measured value. This design may miss by another amount.", "quench_ps": 13.8, "partly_crystallised": false, "strongest_bragg_peak_of_the_cations": 0.328, "barriers_ev": {"electrons": 0.784, "holes": 1.899}, "r2scan_gap_at_one_k_point_ev": 2.44, "largest_force_left_ev_angstrom": 0.092, "structure_from_learned_potential": {"lattice_angstrom": [[9.228, 5.328, 0.0], [-9.228, 5.328, 0.0], [0.0, 0.0, 43.19]], "sites_fractional": [["Si", 0.0053, 0.5077, 0.6334], ["Si", 0.1713, 0.8407, 0.6346], ["Si", 0.0064, 0.0092, 0.633], ["Si", 0.1695, 0.3418, 0.6364], ["Si", 0.3388, 0.6704, 0.6345], ["Si", 0.34, 0.1731, 0.6354], ["Si", 0.504, 0.505, 0.6344], ["Si", 0.6721, 0.8419, 0.6354], ["Si", 0.5051, 0.0039, 0.6344], ["Si", 0.6731, 0.3416, 0.6358], ["Si", 0.8408, 0.6764, 0.635], ["Si", 0.8338, 0.1701, 0.6371], ["C", 0.1727, 0.6733, 0.6202], ["C", 0.3385, 0.0052, 0.6202], ["C", 0.174, 0.1763, 0.6209], ["C", 0.3363, 0.5038, 0.6198], ["C", 0.5043, 0.8375, 0.6202], ["C", 0.5055, 0.3385, 0.6208], ["C", 0.6725, 0.6743, 0.6209], ["C", 0.8366, 0.0064, 0.6204], ["C", 0.6698, 0.1724, 0.6211], ["C", 0.8378, 0.5077, 0.6202], ["C", 0.0051, 0.8398, 0.6197], ["C", 0.0004, 0.3366, 0.6211], ["Si", 0.1678, 0.6679, 0.5763], ["Si", 0.3342, 0.0009, 0.5764], ["Si", 0.1684, 0.169, 0.5767], ["Si", 0.3334, 0.5002, 0.5764], ["Si", 0.5007, 0.8338, 0.5763], ["Si", 0.5008, 0.3339, 0.5766], ["Si", 0.6678, 0.6683, 0.5766], ["Si", 0.8334, 0.0011, 0.5765], ["Si", 0.6673, 0.1678, 0.5768], ["Si", 0.8337, 0.5012, 0.5763], ["Si", 0.0006, 0.8339, 0.5761], ["Si", 0.9996, 0.3332, 0.5769], ["C", 0.1667, 0.5, 0.5618], ["C", 0.3333, 0.8333, 0.5618], ["C", 0.1667, 1.0, 0.5618], ["C", 0.3333, 0.3333, 0.5618], ["C", 0.5, 0.6667, 0.5618], ["C", 0.5, 0.1667, 0.5618], ["C", 0.6667, 0.5, 0.5618], ["C", 0.8333, 0.8333, 0.5618], ["C", 0.6667, 1.0, 0.5618], ["C", 0.8333, 0.3333, 0.5618], ["C", 0.0, 0.6667, 0.5618], ["C", 0.0, 0.1667, 0.5618], ["Si", 0.1667, 0.5, 0.5179], ["Si", 0.3333, 0.8333, 0.5179], ["Si", 0.1667, 1.0, 0.5179], ["Si", 0.3333, 0.3333, 0.5179], ["Si", 0.5, 0.6667, 0.5179], ["Si", 0.5, 0.1667, 0.5179], ["Si", 0.6667, 0.5, 0.5179], ["Si", 0.8333, 0.8333, 0.5179], ["Si", 0.6667, 1.0, 0.5179], ["Si", 0.8333, 0.3333, 0.5179], ["Si", 0.0, 0.6667, 0.5179], ["Si", 0.0, 0.1667, 0.5179], ["C", 0.1667, 0.6667, 0.5033], ["C", 0.3333, 0.0, 0.5033], ["C", 0.1667, 0.1667, 0.5033], ["C", 0.3333, 0.5, 0.5033], ["C", 0.5, 0.8333, 0.5033], ["C", 0.5, 0.3333, 0.5033], ["C", 0.6667, 0.6667, 0.5033], ["C", 0.8333, 0.0, 0.5033], ["C", 0.6667, 0.1667, 0.5033], ["C", 0.8333, 0.5, 0.5033], ["C", 0.0, 0.8333, 0.5033], ["C", 0.0, 0.3333, 0.5033], ["Si", 0.1667, 0.6667, 0.4596], ["Si", 0.3333, 0.0, 0.4596], ["Si", 0.1667, 0.1667, 0.4596], ["Si", 0.3333, 0.5, 0.4596], ["Si", 0.5, 0.8333, 0.4596], ["Si", 0.5, 0.3333, 0.4596], ["Si", 0.6667, 0.6667, 0.4596], ["Si", 0.8333, 0.0, 0.4596], ["Si", 0.6667, 0.1667, 0.4596], ["Si", 0.8333, 0.5, 0.4596], ["Si", 0.0, 0.8333, 0.4596], ["Si", 0.0, 0.3333, 0.4596], ["C", 1.0, 0.5, 0.4452], ["C", 0.1667, 0.8333, 0.4452], ["C", 0.0, 0.0, 0.4452], ["C", 0.1667, 0.3333, 0.4452], ["C", 0.3333, 0.6667, 0.4452], ["C", 0.3333, 0.1667, 0.4452], ["C", 0.5, 0.5, 0.4452], ["C", 0.6667, 0.8333, 0.4452], ["C", 0.5, 1.0, 0.4452], ["C", 0.6667, 0.3333, 0.4452], ["C", 0.8333, 0.6667, 0.4452], ["C", 0.8333, 0.1667, 0.4452], ["Si", 1.0, 0.5, 0.4013], ["Si", 0.1667, 0.8333, 0.4013], ["Si", 0.0, 0.0, 0.4013], ["Si", 0.1667, 0.3333, 0.4013], ["Si", 0.3333, 0.6667, 0.4013], ["Si", 0.3333, 0.1667, 0.4013], ["Si", 0.5, 0.5, 0.4013], ["Si", 0.6667, 0.8333, 0.4013], ["Si", 0.5, 1.0, 0.4013], ["Si", 0.6667, 0.3333, 0.4013], ["Si", 0.8333, 0.6667, 0.4013], ["Si", 0.8333, 0.1667, 0.4013], ["C", 0.1667, 0.6667, 0.3867], ["C", 0.3333, 0.0, 0.3867], ["C", 0.1667, 0.1667, 0.3867], ["C", 0.3333, 0.5, 0.3867], ["C", 0.5, 0.8333, 0.3867], ["C", 0.5, 0.3333, 0.3867], ["C", 0.6667, 0.6667, 0.3867], ["C", 0.8333, 0.0, 0.3867], ["C", 0.6667, 0.1667, 0.3867], ["C", 0.8333, 0.5, 0.3867], ["C", 0.0, 0.8333, 0.3867], ["C", 0.0, 0.3333, 0.3867], ["H", 0.1667, 0.6667, 0.3619], ["H", 0.3333, 0.0, 0.3619], ["H", 0.1667, 0.1667, 0.3619], ["H", 0.3333, 0.5, 0.3619], ["H", 0.5, 0.8333, 0.3619], ["H", 0.5, 0.3333, 0.3619], ["H", 0.6667, 0.6667, 0.3619], ["H", 0.8333, 0.0, 0.3619], ["H", 0.6667, 0.1667, 0.3619], ["H", 0.8333, 0.5, 0.3619], ["H", 0.0, 0.8333, 0.3619], ["H", 0.0, 0.3333, 0.3619], ["Si", 0.9975, 0.502, 0.9997], ["Si", 0.1631, 0.8338, 0.9999], ["Si", 0.9972, 0.0005, 0.0003], ["Si", 0.1623, 0.3341, 0.0004], ["Si", 0.3297, 0.6691, 0.0024], ["Si", 0.3271, 0.1672, 0.0015], ["Si", 0.4961, 0.4982, 0.0002], ["Si", 0.6643, 0.8316, 0.999], ["Si", 0.5004, 0.999, 0.9981], ["Si", 0.6615, 0.332, 0.9996], ["Si", 0.8302, 0.6688, 0.0004], ["Si", 0.8308, 0.1693, 0.999], ["C", 0.1622, 0.6675, 0.0152], ["C", 0.3327, 0.0007, 0.0133], ["C", 0.1617, 0.1676, 0.0152], ["C", 0.3304, 0.4999, 0.0147], ["C", 0.4997, 0.8343, 0.0145], ["C", 0.4964, 0.333, 0.0149], ["C", 0.6617, 0.6653, 0.0145], ["C", 0.8299, 0.0005, 0.0136], ["C", 0.664, 0.1667, 0.0139], ["C", 0.8299, 0.4999, 0.0137], ["C", 0.9982, 0.8351, 0.015], ["C", 0.9973, 0.3351, 0.0143], ["Si", 0.1655, 0.6667, 0.0586], ["Si", 0.3336, 0.0, 0.0578], ["Si", 0.1656, 0.1668, 0.0586], ["Si", 0.333, 0.4998, 0.0585], ["Si", 0.5006, 0.834, 0.0582], ["Si", 0.4997, 0.3335, 0.0585], ["Si", 0.6655, 0.6664, 0.0582], ["Si", 0.8325, 0.0001, 0.0578], ["Si", 0.6661, 0.1665, 0.0578], ["Si", 0.8328, 0.4998, 0.0579], ["Si", 0.9998, 0.8337, 0.0584], ["Si", 0.9994, 0.3336, 0.0582], ["C", 0.1667, 0.5, 0.0727], ["C", 0.3333, 0.8333, 0.0727], ["C", 0.1667, 1.0, 0.0727], ["C", 0.3333, 0.3333, 0.0727], ["C", 0.5, 0.6667, 0.0727], ["C", 0.5, 0.1667, 0.0727], ["C", 0.6667, 0.5, 0.0727], ["C", 0.8333, 0.8333, 0.0727], ["C", 0.6667, 1.0, 0.0727], ["C", 0.8333, 0.3333, 0.0727], ["C", 0.0, 0.6667, 0.0727], ["C", 0.0, 0.1667, 0.0727], ["Si", 0.1667, 0.5, 0.1166], ["Si", 0.3333, 0.8333, 0.1166], ["Si", 0.1667, 1.0, 0.1166], ["Si", 0.3333, 0.3333, 0.1166], ["Si", 0.5, 0.6667, 0.1166], ["Si", 0.5, 0.1667, 0.1166], ["Si", 0.6667, 0.5, 0.1166], ["Si", 0.8333, 0.8333, 0.1166], ["Si", 0.6667, 1.0, 0.1166], ["Si", 0.8333, 0.3333, 0.1166], ["Si", 0.0, 0.6667, 0.1166], ["Si", 0.0, 0.1667, 0.1166], ["C", 0.1667, 0.6667, 0.1312], ["C", 0.3333, 0.0, 0.1312], ["C", 0.1667, 0.1667, 0.1312], ["C", 0.3333, 0.5, 0.1312], ["C", 0.5, 0.8333, 0.1312], ["C", 0.5, 0.3333, 0.1312], ["C", 0.6667, 0.6667, 0.1312], ["C", 0.8333, 0.0, 0.1312], ["C", 0.6667, 0.1667, 0.1312], ["C", 0.8333, 0.5, 0.1312], ["C", 0.0, 0.8333, 0.1312], ["C", 0.0, 0.3333, 0.1312], ["Si", 0.1667, 0.6667, 0.1749], ["Si", 0.3333, 0.0, 0.1749], ["Si", 0.1667, 0.1667, 0.1749], ["Si", 0.3333, 0.5, 0.1749], ["Si", 0.5, 0.8333, 0.1749], ["Si", 0.5, 0.3333, 0.1749], ["Si", 0.6667, 0.6667, 0.1749], ["Si", 0.8333, 0.0, 0.1749], ["Si", 0.6667, 0.1667, 0.1749], ["Si", 0.8333, 0.5, 0.1749], ["Si", 0.0, 0.8333, 0.1749], ["Si", 0.0, 0.3333, 0.1749], ["C", 1.0, 0.5, 0.1893], ["C", 0.1667, 0.8333, 0.1893], ["C", 0.0, 0.0, 0.1893], ["C", 0.1667, 0.3333, 0.1893], ["C", 0.3333, 0.6667, 0.1893], ["C", 0.3333, 0.1667, 0.1893], ["C", 0.5, 0.5, 0.1893], ["C", 0.6667, 0.8333, 0.1893], ["C", 0.5, 1.0, 0.1893], ["C", 0.6667, 0.3333, 0.1893], ["C", 0.8333, 0.6667, 0.1893], ["C", 0.8333, 0.1667, 0.1893], ["Si", 1.0, 0.5, 0.2332], ["Si", 0.1667, 0.8333, 0.2332], ["Si", 0.0, 0.0, 0.2332], ["Si", 0.1667, 0.3333, 0.2332], ["Si", 0.3333, 0.6667, 0.2332], ["Si", 0.3333, 0.1667, 0.2332], ["Si", 0.5, 0.5, 0.2332], ["Si", 0.6667, 0.8333, 0.2332], ["Si", 0.5, 1.0, 0.2332], ["Si", 0.6667, 0.3333, 0.2332], ["Si", 0.8333, 0.6667, 0.2332], ["Si", 0.8333, 0.1667, 0.2332], ["C", 0.1667, 0.6667, 0.2478], ["C", 0.3333, 0.0, 0.2478], ["C", 0.1667, 0.1667, 0.2478], ["C", 0.3333, 0.5, 0.2478], ["C", 0.5, 0.8333, 0.2478], ["C", 0.5, 0.3333, 0.2478], ["C", 0.6667, 0.6667, 0.2478], ["C", 0.8333, 0.0, 0.2478], ["C", 0.6667, 0.1667, 0.2478], ["C", 0.8333, 0.5, 0.2478], ["C", 0.0, 0.8333, 0.2478], ["C", 0.0, 0.3333, 0.2478], ["H", 0.1667, 0.6667, 0.2726], ["H", 0.3333, 0.0, 0.2726], ["H", 0.1667, 0.1667, 0.2726], ["H", 0.3333, 0.5, 0.2726], ["H", 0.5, 0.8333, 0.2726], ["H", 0.5, 0.3333, 0.2726], ["H", 0.6667, 0.6667, 0.2726], ["H", 0.8333, 0.0, 0.2726], ["H", 0.6667, 0.1667, 0.2726], ["H", 0.8333, 0.5, 0.2726], ["H", 0.0, 0.8333, 0.2726], ["H", 0.0, 0.3333, 0.2726], ["O", 0.0026, 0.0042, 0.9621], ["O", 0.8371, 0.6871, 0.8407], ["Hf", 0.6333, 0.9798, 0.8455], ["O", 0.1638, 0.3621, 0.6738], ["O", 0.1046, 0.8908, 0.7919], ["O", 0.7652, 0.9526, 0.9067], ["Ti", 0.7635, 0.6291, 0.758], ["O", 0.8362, 0.1855, 0.9614], ["Hf", 0.8332, 0.8064, 0.9281], ["O", 0.7521, 0.4475, 0.743], ["O", 0.9427, 0.7044, 0.7311], ["O", 0.0163, 0.9608, 0.9031], ["O", 0.5527, 0.8327, 0.7313], ["Ti", 0.3779, 0.682, 0.7622], ["O", 0.2082, 0.5186, 0.7794], ["O", 0.224, 0.7053, 0.7261], ["O", 0.9805, 0.6061, 0.785], ["O", 0.3295, 0.1174, 0.9082], ["O", 0.1742, 0.9573, 0.7283], ["O", 0.4455, 0.7002, 0.9092], ["O", 0.1575, 0.5241, 0.9123], ["O", 0.2325, 0.7367, 0.8359], ["O", 0.6418, 0.326, 0.9619], ["Hf", 0.5193, 0.046, 0.779], ["Hf", 0.8693, 0.3769, 0.7683], ["O", 0.6657, 0.6388, 0.7271], ["O", 0.5357, 0.9943, 0.8881], ["O", 0.391, 0.1965, 0.8473], ["O", 0.5706, 0.3824, 0.894], ["O", 0.4822, 0.0244, 0.8308], ["Hf", 0.1511, 0.1331, 0.9292], ["O", 0.6684, 0.2643, 0.7882], ["O", 0.7017, 0.3627, 0.8443], ["Hf", 0.1057, 0.687, 0.9278], ["O", 0.048, 0.1433, 0.791], ["O", 0.5118, 0.9883, 0.9605], ["O", 0.5143, 0.7599, 0.8486], ["O", 0.0105, 0.0123, 0.6704], ["O", 0.1766, 0.8557, 0.6727], ["Hf", 0.5251, 0.6649, 0.7008], ["O", 0.0143, 0.524, 0.6719], ["O", 0.028, 0.2092, 0.9084], ["O", 0.8448, 0.3622, 0.8978], ["O", 0.9498, 0.3448, 0.8113], ["Ti", 0.8616, 0.3542, 0.852], ["Hf", 0.6557, 0.7021, 0.821], ["O", 0.3892, 0.1383, 0.7879], ["Hf", 0.7663, 0.5496, 0.8779], ["O", 0.9762, 0.4368, 0.7268], ["O", 0.6641, 0.8483, 0.6742], ["O", 0.0011, 0.5044, 0.961], ["O", 0.349, 0.5456, 0.7278], ["O", 0.6953, 0.362, 0.6738], ["Hf", 0.1715, 0.5161, 0.7025], ["O", 0.1613, 0.3381, 0.9616], ["O", 0.7948, 0.9126, 0.8404], ["O", 0.8275, 0.6825, 0.9636], ["O", 0.5097, 0.5147, 0.6717], ["Hf", 0.3531, 0.0056, 0.8714], ["O", 0.3236, 0.6683, 0.9647], ["O", 0.6697, 0.9927, 0.7975], ["O", 0.6692, 0.8287, 0.9606], ["O", 0.2554, 0.8052, 0.896], ["O", 0.3451, 0.8397, 0.7756], ["Hf", 0.8477, 0.0104, 0.7727], ["O", 0.8264, 0.16, 0.859], ["Hf", 0.5418, 0.3301, 0.8109], ["O", 0.4989, 0.6795, 0.7889], ["O", 0.1569, 0.8253, 0.9622], ["Hf", 0.5758, 0.904, 0.926], ["Hf", 0.1562, 0.3658, 0.809], ["O", 0.25, 0.4686, 0.8515], ["Hf", 0.1363, 0.7773, 0.7566], ["O", 0.506, 0.9978, 0.6733], ["Hf", 0.043, 0.7305, 0.8274], ["Hf", 0.3123, 0.6708, 0.8673], ["Hf", 0.3608, 0.3553, 0.8639], ["Hf", 0.979, 0.8847, 0.7045], ["O", 0.3283, 0.3291, 0.8094], ["O", 0.8123, 0.1537, 0.6748], ["O", 0.4802, 0.483, 0.9611], ["Hf", 0.958, 0.3312, 0.9291], ["O", 0.8769, 0.9622, 0.7292], ["O", 0.5482, 0.5055, 0.8454], ["O", 0.3127, 0.1758, 0.9637], ["O", 0.3436, 0.6633, 0.6728], ["O", 0.3526, 0.1661, 0.6735], ["Hf", 0.3452, 0.0112, 0.6984], ["Hf", 0.849, 0.5084, 0.7005], ["O", 0.1327, 0.1821, 0.8508], ["O", 0.6447, 0.5261, 0.791], ["Hf", 0.3298, 0.5265, 0.9359], ["O", 0.5126, 0.0663, 0.7304], ["O", 0.797, 0.8008, 0.7824], ["Hf", 0.6728, 0.0265, 0.7082], ["O", 0.8595, 0.687, 0.6741], ["O", 0.3186, 0.3531, 0.9113], ["O", 0.1603, 0.9381, 0.8484], ["Hf", 0.9358, 0.0532, 0.872], ["O", 0.6961, 0.668, 0.8997], ["Hf", 0.4886, 0.3106, 0.9337], ["O", 0.9723, 0.5507, 0.8566], ["O", 0.7904, 0.1492, 0.7483], ["O", 0.9343, 0.676, 0.9094], ["Hf", 0.204, 0.0902, 0.8128]]}, "structure_after_r2scan": {"lattice_angstrom": [[9.228, 5.328, 0.0], [-9.228, 5.328, 0.0], [0.0, 0.0, 43.19]], "sites_fractional": [["Si", 0.0041, 0.5038, 0.6333], ["Si", 0.1698, 0.8375, 0.6343], ["Si", 0.0039, 0.0045, 0.6332], ["Si", 0.1682, 0.3368, 0.6356], ["Si", 0.3371, 0.666, 0.6345], ["Si", 0.3385, 0.1697, 0.6352], ["Si", 0.5026, 0.5014, 0.634], ["Si", 0.6698, 0.8372, 0.635], ["Si", 0.503, 0.0001, 0.6339], ["Si", 0.6715, 0.3375, 0.6353], ["Si", 0.8391, 0.6714, 0.6347], ["Si", 0.8317, 0.1655, 0.6367], ["C", 0.1714, 0.6703, 0.6203], ["C", 0.337, 0.0022, 0.62], ["C", 0.1719, 0.1714, 0.6208], ["C", 0.3351, 0.5003, 0.6195], ["C", 0.5024, 0.8339, 0.6201], ["C", 0.504, 0.3352, 0.6205], ["C", 0.6713, 0.6706, 0.6207], ["C", 0.8352, 0.0025, 0.6203], ["C", 0.6682, 0.1688, 0.6208], ["C", 0.8369, 0.5038, 0.62], ["C", 0.0033, 0.8362, 0.6196], ["C", 0.9991, 0.3331, 0.6209], ["Si", 0.1678, 0.6674, 0.5763], ["Si", 0.334, 0.0004, 0.5763], ["Si", 0.1681, 0.1681, 0.5767], ["Si", 0.3333, 0.4997, 0.5763], ["Si", 0.5003, 0.8331, 0.5763], ["Si", 0.5005, 0.3332, 0.5766], ["Si", 0.6678, 0.6678, 0.5766], ["Si", 0.8332, 0.0004, 0.5765], ["Si", 0.667, 0.1672, 0.5767], ["Si", 0.8336, 0.5006, 0.5763], ["Si", 0.0003, 0.8334, 0.5761], ["Si", 0.9992, 0.3325, 0.5768], ["C", 0.1667, 0.5, 0.5618], ["C", 0.3333, 0.8333, 0.5618], ["C", 0.1667, 1.0, 0.5618], ["C", 0.3333, 0.3333, 0.5618], ["C", 0.5, 0.6667, 0.5618], ["C", 0.5, 0.1667, 0.5618], ["C", 0.6667, 0.5, 0.5618], ["C", 0.8333, 0.8333, 0.5618], ["C", 0.6667, 1.0, 0.5618], ["C", 0.8333, 0.3333, 0.5618], ["C", 0.0, 0.6667, 0.5618], ["C", 0.0, 0.1667, 0.5618], ["Si", 0.1667, 0.5, 0.5179], ["Si", 0.3333, 0.8333, 0.5179], ["Si", 0.1667, 1.0, 0.5179], ["Si", 0.3333, 0.3333, 0.5179], ["Si", 0.5, 0.6667, 0.5179], ["Si", 0.5, 0.1667, 0.5179], ["Si", 0.6667, 0.5, 0.5179], ["Si", 0.8333, 0.8333, 0.5179], ["Si", 0.6667, 1.0, 0.5179], ["Si", 0.8333, 0.3333, 0.5179], ["Si", 0.0, 0.6667, 0.5179], ["Si", 0.0, 0.1667, 0.5179], ["C", 0.1667, 0.6667, 0.5033], ["C", 0.3333, 0.0, 0.5033], ["C", 0.1667, 0.1667, 0.5033], ["C", 0.3333, 0.5, 0.5033], ["C", 0.5, 0.8333, 0.5033], ["C", 0.5, 0.3333, 0.5033], ["C", 0.6667, 0.6667, 0.5033], ["C", 0.8333, 0.0, 0.5033], ["C", 0.6667, 0.1667, 0.5033], ["C", 0.8333, 0.5, 0.5033], ["C", 0.0, 0.8333, 0.5033], ["C", 0.0, 0.3333, 0.5033], ["Si", 0.1667, 0.6667, 0.4596], ["Si", 0.3333, 0.0, 0.4596], ["Si", 0.1667, 0.1667, 0.4596], ["Si", 0.3333, 0.5, 0.4596], ["Si", 0.5, 0.8333, 0.4596], ["Si", 0.5, 0.3333, 0.4596], ["Si", 0.6667, 0.6667, 0.4596], ["Si", 0.8333, 0.0, 0.4596], ["Si", 0.6667, 0.1667, 0.4596], ["Si", 0.8333, 0.5, 0.4596], ["Si", 0.0, 0.8333, 0.4596], ["Si", 0.0, 0.3333, 0.4596], ["C", 1.0, 0.5, 0.4452], ["C", 0.1667, 0.8333, 0.4452], ["C", 0.0, 0.0, 0.4452], ["C", 0.1667, 0.3333, 0.4452], ["C", 0.3333, 0.6667, 0.4452], ["C", 0.3333, 0.1667, 0.4452], ["C", 0.5, 0.5, 0.4452], ["C", 0.6667, 0.8333, 0.4452], ["C", 0.5, 1.0, 0.4452], ["C", 0.6667, 0.3333, 0.4452], ["C", 0.8333, 0.6667, 0.4452], ["C", 0.8333, 0.1667, 0.4452], ["Si", 1.0, 0.5, 0.4013], ["Si", 0.1667, 0.8333, 0.4013], ["Si", 0.0, 0.0, 0.4013], ["Si", 0.1667, 0.3333, 0.4013], ["Si", 0.3333, 0.6667, 0.4013], ["Si", 0.3333, 0.1667, 0.4013], ["Si", 0.5, 0.5, 0.4013], ["Si", 0.6667, 0.8333, 0.4013], ["Si", 0.5, 1.0, 0.4013], ["Si", 0.6667, 0.3333, 0.4013], ["Si", 0.8333, 0.6667, 0.4013], ["Si", 0.8333, 0.1667, 0.4013], ["C", 0.1667, 0.6667, 0.3867], ["C", 0.3333, 0.0, 0.3867], ["C", 0.1667, 0.1667, 0.3867], ["C", 0.3333, 0.5, 0.3867], ["C", 0.5, 0.8333, 0.3867], ["C", 0.5, 0.3333, 0.3867], ["C", 0.6667, 0.6667, 0.3867], ["C", 0.8333, 0.0, 0.3867], ["C", 0.6667, 0.1667, 0.3867], ["C", 0.8333, 0.5, 0.3867], ["C", 0.0, 0.8333, 0.3867], ["C", 0.0, 0.3333, 0.3867], ["H", 0.1667, 0.6667, 0.3619], ["H", 0.3333, 0.0, 0.3619], ["H", 0.1667, 0.1667, 0.3619], ["H", 0.3333, 0.5, 0.3619], ["H", 0.5, 0.8333, 0.3619], ["H", 0.5, 0.3333, 0.3619], ["H", 0.6667, 0.6667, 0.3619], ["H", 0.8333, 0.0, 0.3619], ["H", 0.6667, 0.1667, 0.3619], ["H", 0.8333, 0.5, 0.3619], ["H", 0.0, 0.8333, 0.3619], ["H", 0.0, 0.3333, 0.3619], ["Si", 0.9967, 0.4974, 0.9996], ["Si", 0.1626, 0.8302, 0.9995], ["Si", 0.9962, 0.9962, 0.0003], ["Si", 0.1609, 0.3297, 0.0002], ["Si", 0.3292, 0.6663, 0.0017], ["Si", 0.3265, 0.163, 0.0013], ["Si", 0.4965, 0.495, 0.0002], ["Si", 0.6639, 0.8276, 0.9991], ["Si", 0.5002, 0.9956, 0.9978], ["Si", 0.6616, 0.3288, 0.9995], ["Si", 0.83, 0.6647, 0.0004], ["Si", 0.8298, 0.165, 0.999], ["C", 0.162, 0.6642, 0.0148], ["C", 0.3322, 0.9972, 0.013], ["C", 0.1614, 0.1641, 0.0149], ["C", 0.33, 0.4971, 0.0142], ["C", 0.4991, 0.8309, 0.0142], ["C", 0.4958, 0.3296, 0.0147], ["C", 0.6621, 0.6621, 0.0145], ["C", 0.8294, 0.9971, 0.0135], ["C", 0.6635, 0.1635, 0.0137], ["C", 0.8299, 0.4965, 0.0136], ["C", 0.9979, 0.8315, 0.0148], ["C", 0.9965, 0.3313, 0.0143], ["Si", 0.1653, 0.6662, 0.0584], ["Si", 0.3335, 0.9993, 0.0576], ["Si", 0.1654, 0.1662, 0.0585], ["Si", 0.3329, 0.4993, 0.0583], ["Si", 0.5004, 0.8334, 0.058], ["Si", 0.4995, 0.3328, 0.0584], ["Si", 0.6655, 0.6658, 0.0582], ["Si", 0.8323, 0.9994, 0.0578], ["Si", 0.6659, 0.1658, 0.0577], ["Si", 0.8328, 0.4991, 0.0579], ["Si", 0.9998, 0.8331, 0.0582], ["Si", 0.9993, 0.333, 0.0581], ["C", 0.1667, 0.5, 0.0727], ["C", 0.3333, 0.8333, 0.0727], ["C", 0.1667, 1.0, 0.0727], ["C", 0.3333, 0.3333, 0.0727], ["C", 0.5, 0.6667, 0.0727], ["C", 0.5, 0.1667, 0.0727], ["C", 0.6667, 0.5, 0.0727], ["C", 0.8333, 0.8333, 0.0727], ["C", 0.6667, 1.0, 0.0727], ["C", 0.8333, 0.3333, 0.0727], ["C", 0.0, 0.6667, 0.0727], ["C", 0.0, 0.1667, 0.0727], ["Si", 0.1667, 0.5, 0.1166], ["Si", 0.3333, 0.8333, 0.1166], ["Si", 0.1667, 1.0, 0.1166], ["Si", 0.3333, 0.3333, 0.1166], ["Si", 0.5, 0.6667, 0.1166], ["Si", 0.5, 0.1667, 0.1166], ["Si", 0.6667, 0.5, 0.1166], ["Si", 0.8333, 0.8333, 0.1166], ["Si", 0.6667, 1.0, 0.1166], ["Si", 0.8333, 0.3333, 0.1166], ["Si", 0.0, 0.6667, 0.1166], ["Si", 0.0, 0.1667, 0.1166], ["C", 0.1667, 0.6667, 0.1312], ["C", 0.3333, 0.0, 0.1312], ["C", 0.1667, 0.1667, 0.1312], ["C", 0.3333, 0.5, 0.1312], ["C", 0.5, 0.8333, 0.1312], ["C", 0.5, 0.3333, 0.1312], ["C", 0.6667, 0.6667, 0.1312], ["C", 0.8333, 0.0, 0.1312], ["C", 0.6667, 0.1667, 0.1312], ["C", 0.8333, 0.5, 0.1312], ["C", 0.0, 0.8333, 0.1312], ["C", 0.0, 0.3333, 0.1312], ["Si", 0.1667, 0.6667, 0.1749], ["Si", 0.3333, 0.0, 0.1749], ["Si", 0.1667, 0.1667, 0.1749], ["Si", 0.3333, 0.5, 0.1749], ["Si", 0.5, 0.8333, 0.1749], ["Si", 0.5, 0.3333, 0.1749], ["Si", 0.6667, 0.6667, 0.1749], ["Si", 0.8333, 0.0, 0.1749], ["Si", 0.6667, 0.1667, 0.1749], ["Si", 0.8333, 0.5, 0.1749], ["Si", 0.0, 0.8333, 0.1749], ["Si", 0.0, 0.3333, 0.1749], ["C", 1.0, 0.5, 0.1893], ["C", 0.1667, 0.8333, 0.1893], ["C", 0.0, 0.0, 0.1893], ["C", 0.1667, 0.3333, 0.1893], ["C", 0.3333, 0.6667, 0.1893], ["C", 0.3333, 0.1667, 0.1893], ["C", 0.5, 0.5, 0.1893], ["C", 0.6667, 0.8333, 0.1893], ["C", 0.5, 1.0, 0.1893], ["C", 0.6667, 0.3333, 0.1893], ["C", 0.8333, 0.6667, 0.1893], ["C", 0.8333, 0.1667, 0.1893], ["Si", 1.0, 0.5, 0.2332], ["Si", 0.1667, 0.8333, 0.2332], ["Si", 0.0, 0.0, 0.2332], ["Si", 0.1667, 0.3333, 0.2332], ["Si", 0.3333, 0.6667, 0.2332], ["Si", 0.3333, 0.1667, 0.2332], ["Si", 0.5, 0.5, 0.2332], ["Si", 0.6667, 0.8333, 0.2332], ["Si", 0.5, 1.0, 0.2332], ["Si", 0.6667, 0.3333, 0.2332], ["Si", 0.8333, 0.6667, 0.2332], ["Si", 0.8333, 0.1667, 0.2332], ["C", 0.1667, 0.6667, 0.2478], ["C", 0.3333, 0.0, 0.2478], ["C", 0.1667, 0.1667, 0.2478], ["C", 0.3333, 0.5, 0.2478], ["C", 0.5, 0.8333, 0.2478], ["C", 0.5, 0.3333, 0.2478], ["C", 0.6667, 0.6667, 0.2478], ["C", 0.8333, 0.0, 0.2478], ["C", 0.6667, 0.1667, 0.2478], ["C", 0.8333, 0.5, 0.2478], ["C", 0.0, 0.8333, 0.2478], ["C", 0.0, 0.3333, 0.2478], ["H", 0.1667, 0.6667, 0.2726], ["H", 0.3333, 0.0, 0.2726], ["H", 0.1667, 0.1667, 0.2726], ["H", 0.3333, 0.5, 0.2726], ["H", 0.5, 0.8333, 0.2726], ["H", 0.5, 0.3333, 0.2726], ["H", 0.6667, 0.6667, 0.2726], ["H", 0.8333, 0.0, 0.2726], ["H", 0.6667, 0.1667, 0.2726], ["H", 0.8333, 0.5, 0.2726], ["H", 0.0, 0.8333, 0.2726], ["H", 0.0, 0.3333, 0.2726], ["O", 0.0005, 0.9964, 0.962], ["O", 0.8308, 0.6611, 0.8404], ["Hf", 0.6274, 0.9574, 0.8454], ["O", 0.1628, 0.352, 0.673], ["O", 0.0958, 0.8687, 0.7917], ["O", 0.7587, 0.9341, 0.9063], ["Ti", 0.755, 0.6121, 0.7577], ["O", 0.8351, 0.1768, 0.9612], ["Hf", 0.8292, 0.7925, 0.9281], ["O", 0.7495, 0.4315, 0.7428], ["O", 0.9367, 0.6895, 0.7306], ["O", 0.013, 0.9455, 0.9034], ["O", 0.5556, 0.8245, 0.7313], ["Ti", 0.3673, 0.6558, 0.7632], ["O", 0.2015, 0.4891, 0.7789], ["O", 0.2139, 0.686, 0.7256], ["O", 0.9795, 0.5865, 0.7843], ["O", 0.3232, 0.1089, 0.9067], ["O", 0.1745, 0.9433, 0.7285], ["O", 0.4445, 0.6875, 0.909], ["O", 0.1555, 0.5108, 0.9119], ["O", 0.2211, 0.6997, 0.8342], ["O", 0.643, 0.3219, 0.9617], ["Hf", 0.5122, 0.023, 0.7791], ["Hf", 0.8631, 0.3551, 0.7675], ["O", 0.6565, 0.6185, 0.7266], ["O", 0.5341, 0.9798, 0.8879], ["O", 0.3877, 0.1758, 0.8464], ["O", 0.5661, 0.3622, 0.8938], ["O", 0.4735, 0.9979, 0.8306], ["Hf", 0.1473, 0.1209, 0.9293], ["O", 0.6605, 0.2426, 0.787], ["O", 0.6969, 0.3425, 0.8433], ["Hf", 0.1086, 0.6773, 0.9284], ["O", 0.0408, 0.1198, 0.7911], ["O", 0.511, 0.983, 0.9601], ["O", 0.507, 0.7375, 0.848], ["O", 0.0063, 0.0038, 0.6705], ["O", 0.1739, 0.8534, 0.6726], ["Hf", 0.5213, 0.6565, 0.7008], ["O", 0.0125, 0.5173, 0.6717], ["O", 0.0245, 0.1957, 0.9079], ["O", 0.8392, 0.3429, 0.8975], ["O", 0.9436, 0.3239, 0.8108], ["Ti", 0.8558, 0.3324, 0.8511], ["Hf", 0.6498, 0.6791, 0.8216], ["O", 0.3823, 0.1142, 0.7875], ["Hf", 0.7666, 0.5285, 0.8786], ["O", 0.9685, 0.416, 0.7258], ["O", 0.6596, 0.8401, 0.6738], ["O", 0.0017, 0.4959, 0.9608], ["O", 0.3453, 0.5332, 0.7272], ["O", 0.6924, 0.3546, 0.6732], ["Hf", 0.1654, 0.5003, 0.7021], ["O", 0.1584, 0.3304, 0.9613], ["O", 0.7894, 0.8899, 0.841], ["O", 0.8275, 0.6727, 0.9634], ["O", 0.5082, 0.51, 0.6711], ["Hf", 0.3524, 0.9918, 0.8718], ["O", 0.3227, 0.6647, 0.9638], ["O", 0.6651, 0.9733, 0.7974], ["O", 0.6665, 0.8191, 0.9606], ["O", 0.2532, 0.7886, 0.8947], ["O", 0.338, 0.8172, 0.7749], ["Hf", 0.8428, 0.9902, 0.7719], ["O", 0.8211, 0.1389, 0.8584], ["Hf", 0.535, 0.3094, 0.8102], ["O", 0.494, 0.658, 0.7887], ["O", 0.1561, 0.8203, 0.9616], ["Hf", 0.5714, 0.8908, 0.9263], ["Hf", 0.1507, 0.3403, 0.8097], ["O", 0.2466, 0.4446, 0.8518], ["Hf", 0.1302, 0.7597, 0.7562], ["O", 0.5007, 0.9913, 0.6728], ["Hf", 0.0383, 0.7072, 0.827], ["Hf", 0.3051, 0.6469, 0.8671], ["Hf", 0.357, 0.3313, 0.8649], ["Hf", 0.9839, 0.8721, 0.7033], ["O", 0.3215, 0.3049, 0.8083], ["O", 0.8077, 0.1464, 0.6743], ["O", 0.4811, 0.4783, 0.9611], ["Hf", 0.9569, 0.3199, 0.929], ["O", 0.8809, 0.9422, 0.7297], ["O", 0.5389, 0.4809, 0.8447], ["O", 0.3125, 0.168, 0.9632], ["O", 0.3398, 0.6551, 0.6728], ["O", 0.3501, 0.1613, 0.6733], ["Hf", 0.3453, 0.0089, 0.6986], ["Hf", 0.8455, 0.4958, 0.7005], ["O", 0.1278, 0.1589, 0.8506], ["O", 0.6379, 0.5055, 0.7904], ["Hf", 0.3286, 0.5168, 0.9363], ["O", 0.5097, 0.054, 0.7303], ["O", 0.7886, 0.78, 0.7826], ["Hf", 0.6674, 0.016, 0.7074], ["O", 0.858, 0.6776, 0.6736], ["O", 0.3187, 0.3445, 0.9118], ["O", 0.1611, 0.9144, 0.8477], ["Hf", 0.9304, 0.0347, 0.8721], ["O", 0.6974, 0.6509, 0.8993], ["Hf", 0.4874, 0.3037, 0.9344], ["O", 0.9657, 0.5283, 0.8564], ["O", 0.7911, 0.1333, 0.7476], ["O", 0.9358, 0.6584, 0.9092], ["Hf", 0.1986, 0.067, 0.8126]]}, "definitions": "The barrier for holes is the channel's valence edge less the insulator's, and that for electrons is the insulator's conduction edge less the channel's. By our own rule, the glass's valence edge passes over one filled level for every 20 anions, which in oxides usually puts it 0.2 to 0.7 eV under the highest, and with nitrogen can put it further. Its conduction edge passes over up to as many empty levels that are spread over fewer than ten atoms.", "run_times": ["r²SCAN and HSE06 on the channel's crystal (8 atoms): 8 s on 16 vCPUs (Intel Xeon).", "melt, quench and vibrations of the glass with PET-MAD, 6 runs (99 atoms): 1,401 to 1,451 s each on 4 vCPUs (AMD EPYC).", "r²SCAN relaxation of the glass in the DFT code, 6 runs (99 atoms): 182 to 562 s each on 16 vCPUs (AMD EPYC).", "levels of the glass in the DFT code, once with HSE06 and twice with dielectric-dependent PBE0, 6 runs (99 atoms): 435 to 839 s each on 16 vCPUs (AMD EPYC, Intel Xeon).", "melt and quench of the insulator on the channel with PET-MAD, 10 runs (273 atoms): 812 to 2,491 s each on 16 vCPUs (AMD EPYC, Intel Xeon).", "r²SCAN relaxation of the stack in the DFT code, 10 runs (369 atoms): 227 to 455 s each on 16 vCPUs (AMD EPYC, Intel Xeon)."]}